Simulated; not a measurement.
{"formula": "BaAuF6", "space_group": "P-1", "property": "Bader charges", "method": {"name": "r²SCAN, with Bader's analysis of the density", "program": "our DFT code", "known_error": "In our tests on over 100 crystals, our DFT code's and VASP's mean charges of an element differed by 0.01 e in the median, and by about 0.3 e at most, in perchlorates, where our DFT code's match a calculation with all the electrons."}, "notes": ["Sites are numbered by element in the order of the structure's list, and are given only where an element's atoms differ by 0.05 e or more.", "A Bader charge is not an oxidation state: in a salt it's usually smaller, and in an alloy it also counts how the atoms share the space.", "Our own script averages the atoms' charges, and gives any maximum of the density on a bond between two like atoms of a non-metal or metalloid to those atoms.", "The values leave out spin–orbit coupling.", "The remaining notes are on the crystal's structure and ground state.", "r²SCAN can choose the wrong magnetic order, or give one to a crystal that really has none."], "caution": "The crystal's structure or ground state is in some doubt; see the notes after the results.", "structure": {"cell": {"a": 4.681, "b": 5.037, "c": 5.121, "alpha": 95.88, "beta": 98.38, "gamma": 98.03}, "sites": [["Ba", "1a", 0, 0, 0], ["Au", "1h", 0.5, 0.5, 0.5], ["F", "2i", 0.1543, 0.56, 0.2688], ["F", "2i", 0.269, 0.1654, 0.5564], ["F", "2i", 0.4367, 0.7462, 0.851]], "relaxed_in": "r²SCAN", "starting_structure": "a calculated one from the Alexandria database"}, "values": {"mean_charges_e": {"Ba": 1.78, "Au": 1.89, "F": -0.61}, "charges_of_unlike_sites_e": {"F1": -0.59, "F2": -0.59, "F3": -0.66}, "mean_basin_volumes_Å3": {"Ba": 23.1, "Au": 13.1, "F": 13.5}}, "ground_state": {"method": "r²SCAN", "program": "our DFT code", "energy_above_hull_meV_per_atom": 22, "magnetic_order": "antiferromagnetic"}, "notes_on_the_results": {"notes": ["The remaining notes are on the crystal's structure and ground state.", "The crystal's relaxation began in space group R-3 with 8 atoms in the primitive cell, and didn't keep that symmetry.", "Without a U, the gap in r²SCAN of a compound with moments on an open d shell can be several times too narrow."]}, "run_times": {"this_property": ["Our DFT code, r²SCAN single point with Bader charges (16 atoms, 168 k-points, spin-polarised): 28 s on 16 vCPUs (AMD EPYC)."]}}